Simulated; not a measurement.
{"formula": "MnZr4Se8", "space_group": "C2/m", "property": "band gap", "method": {"name": "HSE06, without phonons or spin–orbit coupling", "program": "dft", "known_error": "In our tests HSE06 left no gap in two magnets that are measured to have one of about 1 eV or more."}, "notes": ["The calculation keeps the crystal's symmetry, so it could miss a gap that needs orbitals or charges to order, or atoms to pair.", "The remaining notes are on the crystal's structure and ground state.", "Without a U, r²SCAN can turn an insulating sulfide or selenide with moments into a metal, as r²SCAN did GaV₄S₈ in our tests, though most such metals had no gap in HSE06 either.", "r²SCAN can give a metal moments that are too large, or that the real one lacks, and can choose the wrong order."], "caution": "The crystal's structure or ground state is in some doubt; see the notes after the results.", "structure": {"cell": {"a": 12.674, "b": 7.558, "c": 9.076, "beta": 133.99}, "sites": [["Mn", "2a", 0, 0, 0], ["Zr", "4h", 0, 0.2581, 0.5], ["Zr", "4i", 0.255, 0, 0.005], ["Se", "4i", 0.0402, 0, 0.3323], ["Se", "4i", 0.4549, 0, 0.6661], ["Se", "8j", 0.2057, 0.2494, 0.1685]], "relaxed_in": "r²SCAN", "starting_structure": "a guess, made by putting other elements into another crystal's structure, and relaxing or resizing it with learned potentials"}, "values": {"band_gap_eV": 0.0}, "ground_state": {"method": "r²SCAN", "program": "dft", "energy_above_hull_meV_per_atom": 0, "band_gap_eV": 0.0, "magnetic_order": "antiferromagnetic", "kind_of_order_is_decided_in_this_method": false}, "notes_on_the_results": {"notes": ["The remaining notes are on the crystal's structure and ground state.", "The magnetic order is undecided, since the orders that were compared may have ended in different structures or states."]}, "run_times": {"this_property": ["HSE06 single point with band energies (26 atoms, 24 k-points, bands at 8 k-points, spin-polarised): 30 min on 32 vCPUs (AMD EPYC).", "PBEsol+U single point, 2 runs (26 atoms, 4 k-points, spin-polarised): 17 to 19 s each on 4 vCPUs (AMD EPYC).", "PBEsol+U search for the lowest filling of the orbitals (26 atoms, 4 k-points, spin-polarised, light settings): 16 s on 4 vCPUs (AMD EPYC).", "HSE06 single point with band energies (26 atoms, 24 k-points, bands at 8 k-points, spin-polarised): 3.0 min on 32 vCPUs (AMD EPYC).", "Together these used 17 vCPU-hours."]}}